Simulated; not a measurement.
{"formula": "BaHoCuTe3", "space_group": "Cmcm", "property": "relaxed structure and formation energy", "method": {"name": "r²SCAN+rVV10", "program": "our DFT code"}, "notes": ["A learned potential took the relaxation's first steps, and DFT finished it. No distortion of lower symmetry was looked for, except any that an order of spins or orbitals brings, so the crystal may be unstable against one.", "The values with spin–orbit coupling rest on a further run, with no atom moved. All the others leave it out. In our tests on six compounds, our DFT code and VASP differed by 0.01 eV per atom on average in the coupling's effect on the formation energy.", "The hull is built from a list of measured and predicted phases of these elements, in the same method. Most of those were relaxed by a learned potential and then loosely by DFT, which in a few left the potential's cell as it was.", "A label such as Te1 counts that element's sites, in the structure's order.", "The formation energy is relative to bcc Ba, hcp Ho (taken without spin, though weak 5d moments would lower that metal by about 20 meV per atom in r²SCAN with 4f frozen), fcc Cu and trigonal Te.", "Ho is calculated as trivalent, with its 4f electrons held in the core, so their moment and levels are left out. Its PAW file is pslibrary's, regenerated with an added f projector that was set by agreement with VASP.", "Holding 4f in the core leaves false steps in formation energy from one lanthanide to the next. The energy above the hull mostly cancels these steps. A frozen 4f shell overstates the lanthanides' contraction. In our r²SCAN tests against measured cells, insulators' volumes were typically 2% too large with Pr or Nd and 1 to 2% too small with Dy to Tm, against 0.5% too large with Y, La or Lu.", "r²SCAN+rVV10 puts Cu's and Ag's filled d levels too high, so such a compound's gap is typically 0.6 to 1.1 eV too narrow, and can close.", "With spin–orbit coupling a gap in r²SCAN+rVV10 is usually too narrow, so it needn't be nearer the real one than the gap without.", "Its values with spin–orbit coupling are our DFT code's without it, plus the changes that VASP finds in r²SCAN, since our DFT code can't add it with our PAW files that hold 4f electrons in the core."], "values": {"formation_energy_eV_per_atom": -1.474, "energy_above_hull_meV_per_atom": 0, "band_gap_eV": 0.72, "gap_is_direct": false, "least_direct_gap_eV": 1.05, "density_g_per_cm3": 6.78, "volume_Å3_per_atom": 30.57, "magnetic_order_without_4f_moments": "none", "formation_energy_with_spin_orbit_eV_per_atom": -1.459, "band_gap_with_spin_orbit_eV": 0.51, "least_direct_gap_with_spin_orbit_eV": 0.88, "dimensions_of_bonding": 3, "is_polar": false, "nearest_neighbours_Å": {"Cu–Te": 2.64, "Ho–Te": 3.0, "Ba–Te": 3.45}, "neighbours": {"Ba": "8 Te (2 at 3.45, 4 at 3.50 and 2 at 3.88 Å) and 2 Cu at 3.89 Å", "Ho": "6 Te (2 at 3.00 and 4 at 3.06 Å) [HoTe₆ octahedron]", "Cu": "4 Te (2 at 2.64 and 2 at 2.67 Å) [CuTe₄ tetrahedron]", "Te1": "2 Cu at 2.67 Å (111° apart), 2 Ho at 3.00 Å and 2 Ba at 3.45 Å", "Te2": "1 Cu at 2.64 Å, 2 Ho at 3.06 Å and 3 Ba (2 at 3.50 and 1 at 3.88 Å)"}, "shortest_distances_of_other_pairs_Å": {"Ho–Cu": 3.61}, "lowest_mixture_of_other_formulas": [{"formula": "BaHo2Te4", "space_group": "Pnma", "share_of_atoms": 0.583, "formation_energy_eV_per_atom": -1.832, "structure_is_from": "the Materials Project"}, {"formula": "Cu7Te4", "space_group": "P-3m1", "share_of_atoms": 0.229, "formation_energy_eV_per_atom": -0.071, "structure_is_from": "OQMD"}, {"formula": "BaTe", "space_group": "Fm-3m", "share_of_atoms": 0.167, "formation_energy_eV_per_atom": -2.114, "structure_is_from": "the Materials Project"}, {"formula": "Cu", "share_of_atoms": 0.021}], "energy_above_that_mixture_meV_per_atom": -37}, "structure": {"cell": {"a": 4.394, "b": 14.782, "c": 11.293}, "sites": [["Ba", "4c", 0, 0.2505, 0.25], ["Ho", "4a", 0, 0, 0], ["Cu", "4c", 0, 0.5332, 0.25], ["Te", "4c", 0, 0.9307, 0.25], ["Te", "8f", 0, 0.3633, 0.56]], "relaxed_in": "r²SCAN+rVV10", "before_relaxation": {"source": "a calculated one from the Alexandria database", "space_group": "Cmcm", "cell": {"a": 4.435, "b": 14.994, "c": 11.41}, "sites": [["Ba", "4c", 0, 0.2492, 0.25], ["Ho", "4a", 0, 0, 0], ["Cu", "4c", 0, 0.5329, 0.25], ["Te", "4c", 0, 0.93, 0.25], ["Te", "8f", 0, 0.3641, 0.5601]]}}, "notes_on_the_results": {"notes": ["Through its 8 Te, Ba shares faces with 2 Ba, edges with 4 Ba, 6 Ho and 3 Cu, and corners with 4 Ho and 4 Cu. Through its 6 Te, Ho shares edges with 6 Ba, 2 Ho and 4 Cu, and corners with 4 Ba and 2 Ho (Ho–Te–Ho 140°). Through its 4 Te, Cu shares edges with 3 Ba and 4 Ho, and corners with 4 Ba and 2 Cu (Cu–Te–Cu 111°).", "No other structure of this formula was found to lie lower.", "The relaxed crystal is itself among the listed phases, one built by analogy with a form of BaDyCuTe₃.", "No moments survive from a start with parallel spins.", "The band gap is indirect, from Γ to the zone-boundary point k = (0, 1, 0). The least direct gap lies at the zone-boundary point k = (0, 1, 0). Here k is in the reciprocal axes of the conventional cell.", "In VASP's r²SCAN, the gap with spin–orbit coupling is 0.55 eV, against 0.75 eV without it. Its band edges weren't searched for again with spin–orbit coupling, so its gap with that may be too wide."], "on_the_method": {"known_error": "On compounds with a large volume per atom in our tests, it missed measured formation enthalpies by 0.06 eV per atom and volumes by 1.7% on average. Its competing phases and elements may have used any of our builds. Put on one zero, their energies agreed within 0.13 meV per atom in nine of ten, but about one magnetic run in fifty ended in another state."}}, "run_times": {"relaxation_and_ground_state": ["The learned potential PET-OMat, first guess at the structure, which DFT may not use (12 atoms): 12 s on 4 vCPUs (AMD EPYC).", "Our DFT code, r²SCAN+rVV10 single point, 2 runs (12 atoms): 30 s (24 k-points, spin-polarised) and 36 s (120 k-points) on 4 vCPUs (Intel Xeon).", "Our DFT code, r²SCAN+rVV10 single point (12 atoms, 160 k-points): 19 s on 16 vCPUs (Intel Xeon).", "Our DFT code, r²SCAN+rVV10 relaxation (12 atoms, 81 k-points, 4 steps): 17 s on 16 vCPUs (Intel Xeon).", "Our DFT code, r²SCAN+rVV10 single point with band energies, 2 runs (12 atoms, 80 k-points): 10 s (bands at 17 k-points) and 20 s (bands at 82 k-points) on 16 vCPUs (Intel Xeon)."]}}